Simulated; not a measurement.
{"formula": "AuP2", "space_group": "Cmmm", "property": "optical response and colour of a metal", "method": {"name": "r²SCAN", "program": "dft", "known_error": "In our tests on 21 metals, its reflectance near 633 nm missed the measured one by 4 percentage points in the median, but by 19 to 28 in copper, TiN and AuAl₂, and in an earlier test by 38 in VN."}, "notes": ["The spectrum is that of independent particles, without local fields or spin–orbit coupling. The free electrons' damping isn't calculated, but taken as 0.1 eV. The transitions between bands are smeared by 0.1 eV, and their lifetimes, which would smooth peaks and dips, are left out.", "A reflectance is a flat surface's at normal incidence, and the colour is that of its mirror reflection in daylight. They and ε are means over polarisations. The film is free-standing and has that mean ε, and the sunlight is AM1.5G. The sphere is far smaller than the wavelength, and a value for a range is a mean over photon energy. The dip is the lowest clear local minimum from 390 to 750 nm, and its place is only rough.", "r²SCAN puts the filled d bands of Au too high, so any transitions from them begin too low, in a true metal by some tenths of an eV.", "The lowest plasmon is taken as the first energy at which ε₁ rises through zero with an ε₂ under 2, or under 5 if that zero is sharp. The strongest peak of energy loss can lie far higher. Over 8 eV ε₁ often grazes zero, so the plasmon can be many eV wide, and another zero could have counted. Its energy hasn't been tested against measurement."], "values": {"unscreened_plasma_energy_of_free_electrons_eV": 6.16, "least_unscreened_plasma_energy_over_polarisations_eV": 4.17, "polarisation_of_plasmon_and_onset": "along b", "lowest_plasmon_eV": 16.77, "interband_onset_eV": null, "reflectance_percent": {"450 nm": 34, "550 nm": 43, "633 nm": 48, "650 nm": 49}, "permittivity_at_633_nm": {"ε1": -1.4, "ε2": 10}, "dip_in_reflectance": {"wavelength_nm": 450, "reflectance_percent": 34}, "interband_ε2": {"0.5 eV": 5.6, "0.75 eV": 7.7, "1 eV": 10, "1.25 eV": 11, "1.5 eV": 12, "2 eV": 9.6, "3 eV": 11, "5 eV": 11}, "plasmonic_quality_−ε1/ε2_at_633_nm": 0.14, "colour_CIELAB": {"L*": 71, "a*": 3, "b*": 9, "C*": 10}, "sunlight_absorbed_by_an_opaque_piece_percent": 46, "daylight_through_a_10_nm_film_percent": 43, "width_of_hyperbolic_range_eV": 0.0, "absorption_of_a_small_sphere_in_water_um2_per_um3": {"400 to 700 nm": 19, "700 to 1350 nm": 8.4}, "mean_interband_ε2_from_800_to_2500_nm": 9.5}, "structure": {"cell": {"a": 3.252, "b": 9.172, "c": 3.843}, "sites": [["Au", "2a", 0, 0, 0], ["P", "4j", 0, 0.1701, 0.5]], "relaxed_in": "r²SCAN", "starting_structure": "a calculated one from the Alexandria database"}, "ground_state": {"method": "r²SCAN", "program": "dft", "energy_above_hull_meV_per_atom": 56, "magnetic_order": "none"}, "notes_on_the_results": {"notes": ["The free electrons' plasma energy is 6.16 eV (4.2 along a, 7.5 along b and 6.4 along c). The plasmon is given for light polarised along b, where the crystal conducts best. That polarisation's ε₁ first rises through zero at 2.62 eV, but with an ε₂ of 10 that is too damped to count as a plasmon. The lowest zero that is sharp, or has little loss, is the plasmon at 16.77 eV.", "Up to 8 eV, the mean ε₂ of the transitions between bands has local peaks of 12 at 1.5 eV, 11 at 3.1 eV, 11 at 5.0 eV and 8.7 at 7.0 eV. For light polarised along b, the ε₂ of the transitions between bands is already over 1 at 0.3 eV, the lowest energy that is looked at, so no onset is given. A clear window, in which it stays under 1 just above the plasmon, is looked for only where the plasmon lies under 5 eV.", "At 633 nm, by axis, ε is 6.5 + 8.1i along a, −7.6 + 13i along b and −3.1 + 9.3i along c. Depending on the polarisation, it reflects 33% along a, 61% along b and 49% along c, a contrast of 29 points by the unrounded values.", "Between 0.5 and 5 eV, a small sphere of it in water absorbs with its most prominent peak at 2.39 eV, where its cross-section for each volume is 22 μm² per μm³ and ε is −0.67 + 8.1i for the polarisation that absorbs most. By 5 eV that cross-section has risen further, to 44. The sphere's plasmon needs ε₁ near −3.5 and a small ε₂.", "From 3.08 eV to 6.87 eV, ε₁ is negative for one polarisation and positive for another, and that is the widest of several such stretches. But to count as hyperbolic it has to be larger in size than ε₂ in both, and no such range is 0.05 eV wide. Within that stretch it comes nearest at 6.48 eV, where ε is −1.2 + 5.7i along a, −2.2 + 7.2i along b and 3.1 + 9.9i along c."]}, "run_times": {"this_property": ["r²SCAN single point with independent-particle optics (3 atoms, 1,050 k-points, 525-point k-mesh for the optics, 33 bands, k·p interpolation between the k-points): 24 s on 4 vCPUs (AMD EPYC)."]}}